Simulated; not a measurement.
{"formula": "SrPd2B2C", "space_group": "I4/mmm", "property": "orbital make-up of the electronic states", "method": {"name": "r²SCAN, with Löwdin's projections of the states", "program": "our DFT code", "known_error": "In our tests on 61 crystals, our DFT code and VASP agreed within 0.05 eV on a centre and 1 point on a share nine times in ten, but another choice of orbitals often changes a share by 10 to 60% of itself, and typically moves a centre by 0.1 eV, or by 0.3 for an early metal's d and 0.7 for a metal's p."}, "notes": ["Our DFT code projects the states on free atoms' orbitals, made orthogonal by Löwdin's method, and our own script averages over energy, so counts and shares are approximate.", "A shell's centre is the mean energy of the middle 80% of its filled states, over all its element's atoms, and its marks are the means around their 10% and 90% points. Its count includes its share of the bonds, so a formally empty shell has one too.", "Energies are from the Fermi level, and states are counted down to −12 eV, or −17 for B 2p and C 2p. A shell may have gaps between its marks, so its centre is a mean and needn't be a level. Weight in a distant band can pull a mark far out, and the centre too.", "Densities of states are of both spins, and are converged to about 5%, except beside narrow peaks and in dips. Those at the Fermi level are averaged over about 0.1 eV, so beside a steep edge they take in its tail.", "The rest of the states lies in shells that aren't named, such as most elements' outer s, or in no orbital, as between the atoms. Most metals' empty p shells aren't projected on, so their neighbours' counts and shares take in part of that weight.", "The empty d shell of Sr is projected on for the shares, and not for the counts.", "The d shell of Sr is wide enough to take in part of the neighbours' states, so its weight at the Fermi level can be too high."], "values": {"filled_shells": {"Pd 4d": {"electrons_per_atom": 9.2, "centre_eV": -3.92, "lower_mark_eV": -6.0, "upper_mark_eV": -2.1}, "B 2p": {"electrons_per_atom": 2.5, "centre_eV": -4.75, "lower_mark_eV": -8.6, "upper_mark_eV": -1.6}, "C 2p": {"electrons_per_atom": 3.6, "centre_eV": -4.27, "lower_mark_eV": -9.4, "upper_mark_eV": -1.4}}, "states_at_the_fermi_level_per_eV_per_atom": 0.25, "mean_states_per_eV_per_atom_in_ranges_from_the_fermi_level": {"−1.5 to 0 eV": 0.23, "−0.3 to 0 eV": 0.17, "0 to 0.3 eV": 0.31, "0 to 1.5 eV": 0.33}, "shares_at_the_fermi_level_percent": {"Pd 4d": 33, "B 2p": 27, "Sr 4d": 16, "C 2p": 4, "the rest": 20}, "states_at_the_fermi_level_per_eV_per_atom_of_its_element": {"Sr 4d": 0.24, "Pd 4d": 0.25, "B 2p": 0.21, "C 2p": 0.056}}, "structure": {"cell": {"a": 3.947, "c": 10.332}, "sites": [["Sr", "2a", 0, 0, 0], ["Pd", "4d", 0, 0.5, 0.25], ["B", "4e", 0, 0, 0.3585], ["C", "2b", 0, 0, 0.5]], "relaxed_in": "r²SCAN", "starting_structure": "a calculated one from the Alexandria database"}, "ground_state": {"method": "r²SCAN", "program": "our DFT code", "energy_above_hull_meV_per_atom": 49, "magnetic_order": "none"}, "notes_on_the_results": {"notes": ["Within 1.5 eV of the Fermi level the density of states, per eV and atom and averaged over about 0.1 eV, is highest (0.72) at −1.45 eV. Within 1.5 eV of the Fermi level it is lowest (0.11) at −0.70 eV."]}, "run_times": {"this_property": ["Our DFT code, r²SCAN single point with density of states, 2 runs (6 atoms, 10×10×10 k-mesh, 18×18×18 k-mesh for the density of states): 10 to 12 s each on 16 vCPUs (AMD EPYC).", "Of these, the runs added for the analysis of the shells (methods run: r²SCAN) used 2.7 vCPU-minutes.", "Of these, the runs added for the analysis of the Fermi level (methods run: r²SCAN) used 3.2 vCPU-minutes.", "A calculation may also rest on runs that weren't added for it."]}}